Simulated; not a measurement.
{"formula": "ScTa2(P2O7)3", "space_group": "P2_1/c", "property": "relaxed structure and formation energy", "method": {"name": "r²SCAN", "program": "dft", "known_error": "On oxides and halides in our tests, it missed measured formation enthalpies by 0.07 eV per atom and volumes by 1% on average. Its competing phases and elements may have used any of our builds. Put on one zero, their energies agreed within 0.13 meV per atom in nine of ten, but about one magnetic run in fifty ended in another state."}, "notes": ["A learned potential took the relaxation's first steps, and DFT finished it. No distortion of lower symmetry was looked for, except any that an order of spins or orbitals brings, so the crystal may be unstable against one.", "The values with spin–orbit coupling rest on a further run, with no atom moved and the spins started along c. All the others leave it out.", "The hull is built from a list of measured and predicted phases of these elements, in the same method. Most of those were relaxed by a learned potential and then loosely by DFT, which in a few left the potential's cell as it was.", "In our tests the cohesive energies of 22 transition metals missed by 0.4 eV per atom on average, and a compound carries its elements' errors in proportion.", "The states at the Fermi level are averaged over about 0.1 eV.", "A label such as P1 counts that element's sites, in the structure's order.", "Our list of phases has no other structure of this formula, so none was compared.", "Without a U, r²SCAN can turn an insulating oxide or halide with moments into a metal.", "r²SCAN can give a metal moments that are too large, or that the real one lacks, and can choose the wrong order."], "caution": "Some of these results are doubtful; see the notes after them.", "structure": {"cell": {"a": 6.572, "b": 8.053, "c": 16.803, "beta": 111.9}, "sites": [["Sc", "2a", 0, 0, 0], ["Ta", "4e", 0.2958, 0.0215, 0.333], ["P", "4e", 0.1774, 0.6072, 0.337], ["P", "4e", 0.2072, 0.1109, 0.517], ["P", "4e", 0.4561, 0.6067, 0.6677], ["O", "2c", 0, 0, 0.5], ["O", "4e", -0.0098, 0.0709, 0.2529], ["O", "4e", 0.1346, 0.5118, 0.4052], ["O", "4e", 0.1646, 0.2205, 0.0436], ["O", "4e", 0.2031, 0.7064, 0.8539], ["O", "4e", 0.2377, 0.1112, 0.4308], ["O", "4e", 0.2736, 0.6279, 0.5829], ["O", "4e", 0.3722, 0.5733, 0.7399], ["O", "4e", 0.3824, 0.249, 0.3073], ["O", "4e", 0.4086, 0.5562, 0.3337], ["O", "4e", 0.395, 0.0221, 0.5853]], "relaxed_in": "r²SCAN", "before_relaxation": {"source": "a guess, made by putting other elements into another crystal's structure, and relaxing or resizing it with learned potentials", "space_group": "P2_1/c", "cell": {"a": 6.639, "b": 8.049, "c": 16.902, "beta": 112.52}, "sites": [["Sc", "2a", 0, 0, 0], ["Ta", "4e", 0.3009, 0.0179, 0.3334], ["P", "4e", 0.1748, 0.6051, 0.3369], ["P", "4e", 0.2058, 0.1111, 0.5148], ["P", "4e", 0.4574, 0.6081, 0.6687], ["O", "2c", 0, 0, 0.5], ["O", "4e", 0.0035, 0.072, 0.252], ["O", "4e", 0.1363, 0.5136, 0.4061], ["O", "4e", 0.1668, 0.2203, 0.0418], ["O", "4e", 0.2025, 0.7063, 0.8516], ["O", "4e", 0.2353, 0.1065, 0.4291], ["O", "4e", 0.2729, 0.6249, 0.5844], ["O", "4e", 0.3806, 0.5771, 0.7422], ["O", "4e", 0.3899, 0.2413, 0.3097], ["O", "4e", 0.3979, 0.5512, 0.3296], ["O", "4e", 0.3991, 0.0248, 0.5836]]}}, "values": {"formation_energy_eV_per_atom": -2.659, "energy_above_hull_meV_per_atom": 15, "cohesive_energy_eV_per_atom": 5.99, "band_gap_eV": 0.0, "states_at_fermi_level_per_eV_per_atom": 0.13, "unenhanced_sommerfeld_coefficient_mJ_per_K2_per_mol_of_atoms": 0.31, "density_g_per_cm3": 3.74, "volume_Å3_per_atom": 13.75, "magnetic_order": "ferromagnetic", "kind_of_order_is_decided_in_this_method": false, "net_moment_μB_per_formula_unit": 1.0, "formation_energy_with_spin_orbit_eV_per_atom": -2.659, "band_gap_with_spin_orbit_eV": 0.0, "states_at_fermi_level_with_spin_orbit_per_eV_per_atom": 0.14, "dimensions_of_bonding": 3, "is_polar": false, "nearest_neighbours_Å": {"P–O": 1.49, "Ta–O": 1.96, "Sc–O": 2.07}, "neighbours": {"Sc": "6 O (2 at 2.07 and 4 at 2.09 Å) [ScO₆ octahedron]", "Ta": "6 O at 1.96 to 2.01 Å [TaO₆ octahedron]", "P1, P2 and P3": "4 O at 1.49 to 1.60 Å", "O1": "2 P at 1.56 Å (180° apart)", "O2, O5, O6, O8, O9 and O11": "1 P at 1.52 to 1.53 Å and 1 Ta at 1.96 to 2.01 Å (P–O–Ta 149 to 166°)", "O3, O4 and O7": "1 P at 1.49 Å and 1 Sc at 2.07 to 2.09 Å (P–O–Sc 140 to 150°)", "O10": "2 P at 1.59 and 1.60 Å (139° apart)"}, "lowest_mixture_of_other_formulas": [{"formula": "TaO(PO4)", "space_group": "Pnma", "share_of_atoms": 0.467, "formation_energy_eV_per_atom": -2.812, "structure_is_from": "the Materials Project"}, {"formula": "ScP3O9", "space_group": "I-43d", "share_of_atoms": 0.433, "formation_energy_eV_per_atom": -2.686, "structure_is_from": "the Materials Project"}, {"formula": "P2O5", "space_group": "Pnma", "share_of_atoms": 0.093, "formation_energy_eV_per_atom": -2.118, "structure_is_from": "the Materials Project"}, {"formula": "P", "share_of_atoms": 0.007}], "energy_above_that_mixture_meV_per_atom": 15}, "notes_on_the_results": {"notes": ["Through its 6 O, Sc shares corners with 6 P. Through its 6 O, Ta shares corners with 6 P. Through its 4 O, each P shares corners with 1 Sc, 2 Ta and 1 P (P–O–P 139 to 180°).", "The formation energy is relative to hcp Sc (ferromagnetic in r²SCAN, unlike the real metal; the moments lower that metal by about 40 meV per Sc atom), bcc Ta, black P (measured enthalpies usually start from red P or else from white P, which lies higher) and O₂ molecules.", "The relaxed crystal is itself among the listed phases, one built by analogy with a form of MnTa₂P₆O₂₁.", "The magnetic order is undecided, since the lowest states are too close to rank with confidence.", "Any gap is under 0.05 eV. Its Fermi level lies about 0.3 eV above a gap of about 4.1 eV, with 2 electrons between them for every 60 atoms. A functional without exact exchange, or a high symmetry, can spread out a carrier that the real crystal traps.", "With spin–orbit coupling any gap is at most 0.01 eV."]}, "run_times": {"relaxation_and_ground_state": ["The learned potential PET-MAD, first guess at the structure, which DFT may not use (60 atoms): 27 s on 4 vCPUs (AMD EPYC).", "r²SCAN single point, 19 runs: from 14 s (60 atoms, 24 k-points, light settings) to 87 s (120 atoms, 12 k-points, spin-polarised, light settings) on 16 vCPUs (AMD EPYC), summing to 14 min.", "r²SCAN relaxation, 2 runs (60 atoms, 48 k-points, spin-polarised): 2.6 min (9 steps) and 2.8 min (8 steps) on 16 vCPUs (AMD EPYC).", "r²SCAN single point with band energies, 3 runs (60 atoms, 120 k-points, spin-polarised): from 87 s (bands at 10 k-points) to 3.0 min (bands at 116 k-points) on 16 vCPUs (AMD EPYC), summing to 6.2 min.", "r²SCAN single point with density of states (60 atoms, 30 k-points, 240-point k-mesh for the density of states, spin-polarised): 4.6 min on 16 vCPUs (AMD EPYC).", "r²SCAN+SOC single point with density of states (60 atoms, 30 k-points, 240-point k-mesh for the density of states): 48 min on 16 vCPUs (AMD EPYC).", "r²SCAN+SOC single point with band energies (60 atoms, 30 k-points, bands at 18 k-points): 2.3 min on 16 vCPUs (AMD EPYC).", "Together these used 21 vCPU-hours."]}}